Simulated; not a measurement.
{"formula": "La2YAs3", "space_group": "P-3m1", "property": "optical response and colour of a metal", "method": {"name": "r²SCAN+rVV10", "program": "dft", "known_error": "In our tests on 21 metals, its reflectance near 633 nm missed the measured one by 4 percentage points in the median, but by 19 to 28 in copper, TiN and AuAl₂, and in an earlier test by 38 in VN."}, "notes": ["The spectrum is that of independent particles, without local fields or spin–orbit coupling. The free electrons' damping isn't calculated, but taken as 0.1 eV. The transitions between bands are smeared by 0.1 eV, and their lifetimes, which would smooth peaks and dips, are left out.", "A reflectance is a flat surface's at normal incidence, and the colour is that of its mirror reflection in daylight. They and ε are means over polarisations. The film is free-standing and has that mean ε, and the sunlight is AM1.5G. The sphere is far smaller than the wavelength, and a value for a range is a mean over photon energy. The dip is the lowest clear local minimum from 390 to 750 nm, and its place is only rough.", "r²SCAN+rVV10 misplaces the f levels of La, so the transitions from or to them are unreliable."], "caution": "Some of these results are doubtful; see the notes after them.", "structure": {"cell": {"a": 4.281, "c": 10.482}, "sites": [["La", "2d", "1/3", "2/3", 0.3268], ["Y", "1a", 0, 0, 0], ["As", "1b", 0, 0, 0.5], ["As", "2d", "1/3", "2/3", 0.8451]], "relaxed_in": "r²SCAN+rVV10", "starting_structure": "a calculated one from the Open Quantum Materials Database"}, "values": {"unscreened_plasma_energy_of_free_electrons_eV": null, "polarisation_of_plasmon_and_onset": "none, as they are those of the mean ε", "lowest_plasmon_eV": null, "interband_onset_eV": 0.42, "reflectance_percent": {"450 nm": 34, "550 nm": 33, "633 nm": 36, "650 nm": 36}, "permittivity_at_633_nm": {"ε1": 8.5, "ε2": 9.5}, "dip_in_reflectance": {"wavelength_nm": 520, "reflectance_percent": 32}, "interband_ε2": {"0.5 eV": 2.9, "0.75 eV": 9.8, "1 eV": 9.9, "1.25 eV": 9.4, "1.5 eV": 9.3, "2 eV": 9.3, "3 eV": 8.9, "5 eV": 8.5}, "colour_CIELAB": {"L*": 64, "a*": 3, "b*": 0, "C*": 3}, "sunlight_absorbed_by_an_opaque_piece_percent": 64, "daylight_through_a_10_nm_film_percent": 44, "width_of_hyperbolic_range_eV": 0.0, "absorption_of_a_small_sphere_in_water_um2_per_um3": {"400 to 700 nm": 11, "700 to 1350 nm": 4.4}, "mean_interband_ε2_from_800_to_2500_nm": 9.0}, "ground_state": {"method": "r²SCAN+rVV10", "program": "dft", "energy_above_hull_meV_per_atom": 12, "magnetic_order": "none"}, "notes_on_the_results": {"notes": ["In this method it is a semimetal, whose few free carriers depend on how the Fermi level is smeared. Their plasma energy comes out about 0.9 eV, which is too rough to count as a value, and the plasmon gets none either.", "Up to 8 eV, the mean ε₂ of the transitions between bands has local peaks of 10 at 0.9 eV and 11 at 4.2 eV. It first reaches 1 at 0.42 eV.", "The absorption of a small sphere of it in water has no strong, clear peak between 0.5 and 5 eV, but rises to 48 μm² per μm³ by 5 eV. The sphere's plasmon needs ε₁ near −3.5 and a small ε₂.", "From 6.07 eV to 6.25 eV, ε₁ is negative for one polarisation and positive for another. But to count as hyperbolic it has to be larger in size than ε₂ in both, and no such range is 0.05 eV wide. Within that stretch it comes nearest at 6.19 eV, where ε is −0.49 + 8.6i across c and 0.50 + 9.1i along c.", "The remaining notes are on the crystal's structure and ground state.", "The ground state's bands, in r²SCAN+rVV10, touch or overlap only slightly, and that functional can close a real gap."]}, "run_times": {"this_property": ["r²SCAN+rVV10 single point with independent-particle optics (6 atoms, 450 k-points, 114 bands, k·p interpolation between the k-points): 57 s on 4 vCPUs (AMD EPYC)."]}}